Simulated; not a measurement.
{"formula": "Ba8CuIn2", "space_group": "C2/m", "property": "surface energy and work function", "of": {"face": "(2 0 1)", "termination": "Ba, with Ba at 0.51 Å and Ba at 0.64 Å beneath it as cut"}, "method": {"name": "r²SCAN on a slab", "program": "dft", "known_error": "In our r²SCAN tests, work functions were 0.2 eV too low on average and up to 0.7 (37 faces of 16 crystals), and five elements' mean surface energies within 21% of measurement; compounds' are untested."}, "notes": ["The surface stress is rough: in our test on one face of a metal, it went from 0.8 to 1.9 N/m with the mesh and the thickness.", "The cut breaks 12.1 Ba–Ba (4.00 to 4.57 Å), 2.2 Ba–Cu (3.44 Å) and 2.2 Ba–In (3.68 Å) bonds per nm², for the two new faces together.", "The slab is bare and stoichiometric. A learned potential (PET-OMat) chose its cut and starting positions, from which r²SCAN relaxed it, with its middle held. A reconstruction may have been missed, and no other thickness was tried."], "caution": "Some of these results are doubtful; see the notes after them.", "values": {"surface_energy_J_per_m2": 0.36, "work_function_eV": 2.18, "tensile_surface_stress_averaged_over_directions_N_per_m": 0.7, "outer_atoms_move_out_from_slab_middle_A": {"Ba": -0.07}}, "structure": {"cell": {"a": 21.279, "b": 5.97, "c": 8.143, "beta": 107.39}, "sites": [["Ba", "4i", 0.0985, 0, 0.4207], ["Ba", "4i", 0.1558, 0, 0.9529], ["Ba", "4i", 0.2903, 0, 0.707], ["Ba", "4i", 0.4716, 0, 0.2062], ["Cu", "2a", 0, 0, 0], ["In", "4i", 0.315, 0, 0.2921]], "relaxed_in": "r²SCAN", "starting_structure": "a calculated one from the Alexandria database", "slab": {"atoms": 22, "thickness_A": 10.9, "surface_cell": {"a": 5.97, "b": 15.5, "gamma": 78.9}}}, "ground_state": {"method": "r²SCAN", "program": "dft", "energy_above_hull_meV_per_atom": 44, "magnetic_order": "none"}, "notes_on_the_results": {"notes": ["The atoms of so soft a crystal can stay where the learned potential left them, with forces under the limit, so the outer atoms' moves are unsure."]}, "run_times": {"this_property": ["The learned potential PET-OMat, first guess at the structure, which DFT may not use (11 atoms): 9 s on 4 vCPUs (AMD EPYC).", "The learned potential PET-OMat, screening and relaxations of candidate slabs, 3 runs (at most 112 atoms): from 39 s (1 face) to 5.0 min (15 faces) on 16 vCPUs (AMD EPYC), summing to 6.6 min.", "r²SCAN relaxation in a fixed cell, 4 runs (cell with vacuum): from 3.4 min (22 atoms, 21 k-points, 4 steps) to 31 min (44 atoms, 20 k-points, 11 steps) on 16 vCPUs, summing to 50 min.", "r²SCAN single point, 8 runs: from 73 s (11 atoms, 480 k-points) to 5.4 min (44 atoms, 21 k-points, cell with vacuum) on 16 vCPUs, summing to 22 min.", "Together these used 21 vCPU-hours.", "These runs were for 4 cuts of its faces together."]}}